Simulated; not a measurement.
{"formula": "SrMnGa2Ge", "space_group": "P4/mmm", "property": "magnetic ground state among collinear orders", "method": {"name": "r²SCAN", "program": "dft", "known_error": "On metals of V to Ni other than oxides and halides in our tests, it told rightly whether a magnet has a net moment or is an antiferromagnet in 82 of 96, made strong magnets' net moments 14% too large on average, and gave moments to 13 of 22 that have no magnetic order. Its competing phases and elements may have used any of our builds. Put on one zero, their energies agreed within 0.13 meV per atom in nine of ten, but about one magnetic run in fifty ended in another state."}, "notes": ["The moments are spins alone, and a site's is that within a sphere whose radius is about 0.4 of its atom's shortest bond.", "Plain r²SCAN's moments in the antiferromagnetic metals that we tested were about right where the measured ones are large, but 1 to 2 μB too high where those are about 2 μB or less. Plain r²SCAN also gives moments, small or large, to many metals that have no magnetic order."], "caution": "Some of these results are doubtful; see the notes after them.", "values": {"magnetic_order": "antiferromagnetic", "kind_of_order_is_decided_in_this_method": true, "net_moment_μB_per_formula_unit": 0.0, "site_moments_μB": {"Mn": [2.42, -2.42]}, "list_of_orders": [{"order": "the ground state's order (spins opposed in all of the Mn–Mn pairs at 4.70 Å and all at 4.73 Å)", "energy_meV_per_magnetic_atom": -253}, {"order": "spins opposed in none of the Mn–Mn pairs at 4.70 Å and all at 4.73 Å", "energy_meV_per_magnetic_atom": -132}, {"order": "spins opposed in all of the Mn–Mn pairs at 4.70 Å and half at 4.73 Å", "energy_meV_per_magnetic_atom": -118}, {"order": "spins opposed in all of the Mn–Mn pairs at 4.70 Å and none at 4.73 Å", "energy_meV_per_magnetic_atom": -68}, {"order": "parallel spins", "energy_meV_per_magnetic_atom": 0}]}, "structure": {"cell": {"a": 4.728, "c": 4.701}, "sites": [["Sr", "1a", 0, 0, 0], ["Mn", "1d", 0.5, 0.5, 0.5], ["Ga", "2e", 0, 0.5, 0.5], ["Ge", "1c", 0.5, 0.5, 0]], "relaxed_in": "r²SCAN", "starting_structure": "a calculated one from the Alexandria database"}, "ground_state": {"method": "r²SCAN", "program": "dft", "energy_above_hull_meV_per_atom": 197}, "notes_on_the_results": {"notes": ["By their coarse meshes of k-points, the list's energies can be several meV off.", "Spins are opposed in all of the Mn–Mn pairs at 4.70 Å and in all at 4.73 Å. The spins form alternating (111) layers, 2.7 Å apart.", "This is the lowest state found from 11 collinear starts. The list's distances and energies, per Mn, are from rougher runs with fewer k-points, on the structure relaxed from parallel spins. With the full k-points, and relaxed only where that promised a gain, this state lies 244 meV per Mn below parallel spins. Relaxing this order promised next to no gain, so its structure is the one to which the parallel start relaxed. The list leaves out further states, from −22 up."]}}